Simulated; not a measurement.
{"formula": "ScPd2Cu", "space_group": "P4/mmm", "property": "optical response and colour of a metal", "method": {"name": "r²SCAN", "program": "dft", "known_error": "In our tests on 21 metals, its reflectance near 633 nm missed the measured one by 4 percentage points in the median, but by 19 to 28 in copper, TiN and AuAl₂, and in an earlier test by 38 in VN."}, "notes": ["The spectrum is that of independent particles, without local fields or spin–orbit coupling. The free electrons' damping isn't calculated, but taken as 0.1 eV. The transitions between bands are smeared by 0.1 eV, and their lifetimes, which would smooth peaks and dips, are left out.", "A reflectance is a flat surface's at normal incidence, and the colour is that of its mirror reflection in daylight. They and ε are means over polarisations. The film is free-standing and has that mean ε, and the sunlight is AM1.5G. The sphere is far smaller than the wavelength, and a value for a range is a mean over photon energy.", "r²SCAN puts the filled d bands of Cu too high, so any transitions from them begin too low, in a true metal by some tenths of an eV.", "The lowest plasmon is taken as the first energy at which ε₁ rises through zero with an ε₂ under 2, or under 5 if that zero is sharp. The strongest peak of energy loss can lie far higher. Over 8 eV ε₁ often grazes zero, so the plasmon can be many eV wide, and another zero could have counted. Its energy hasn't been tested against measurement."], "values": {"unscreened_plasma_energy_of_free_electrons_eV": 2.79, "polarisation_of_plasmon_and_onset": "none, as they are those of the mean ε", "lowest_plasmon_eV": 9.49, "interband_onset_eV": null, "reflectance_percent": {"450 nm": 65, "550 nm": 60, "633 nm": 58, "650 nm": 57}, "permittivity_at_633_nm": {"ε1": 9.3, "ε2": 32}, "interband_ε2": {"0.5 eV": 5.2, "0.75 eV": 15, "1 eV": 26, "1.25 eV": 36, "1.5 eV": 38, "2 eV": 32, "3 eV": 16, "5 eV": 7.8}, "colour_CIELAB": {"L*": 82, "a*": 0, "b*": -3, "C*": 3}, "sunlight_absorbed_by_an_opaque_piece_percent": 42, "daylight_through_a_10_nm_film_percent": 13, "width_of_hyperbolic_range_eV": 0.0, "absorption_of_a_small_sphere_in_water_um2_per_um3": {"400 to 700 nm": 9.9, "700 to 1350 nm": 2.7}, "mean_interband_ε2_from_800_to_2500_nm": 25}, "structure": {"cell": {"a": 4.02, "c": 3.7}, "sites": [["Sc", "1a", 0, 0, 0], ["Pd", "2e", 0, 0.5, 0.5], ["Cu", "1c", 0.5, 0.5, 0]], "relaxed_in": "r²SCAN", "starting_structure": "a calculated one from the Alexandria database"}, "ground_state": {"method": "r²SCAN", "program": "dft", "energy_above_hull_meV_per_atom": 4, "magnetic_order": "none"}, "notes_on_the_results": {"notes": ["The mean ε₁ first rises through zero at 0.44 eV, but with an ε₂ of 14 that is too damped to count as a plasmon. The lowest zero that is sharp, or has little loss, is the plasmon at 9.49 eV.", "Up to 8 eV, the mean ε₂ of the transitions between bands has a local peak of 39 at 1.4 eV. It is already over 1 at 0.3 eV, the lowest energy that is looked at, so no onset is given. A clear window, in which it stays under 1 just above the plasmon, is looked for only where the plasmon lies under 5 eV.", "The absorption of a small sphere of it in water has no strong, clear peak between 0.5 and 5 eV, but rises to 68 μm² per μm³ by 5 eV. The sphere's plasmon needs ε₁ near −3.5 and a small ε₂.", "From 2.56 eV to 2.70 eV, ε₁ is negative for one polarisation and positive for another. But to count as hyperbolic it has to be larger in size than ε₂ in both, and no such range is 0.05 eV wide. Within that stretch it comes nearest at 2.64 eV, where ε is −9.3 + 29i across c and 1.5 + 25i along c."]}, "run_times": {"this_property": ["r²SCAN single point with independent-particle optics (4 atoms, 972 k-points, 34 empty bands): 8.5 min on 4 vCPUs (AMD EPYC)."]}}